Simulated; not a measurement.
{"formula": "Ba3TiS5", "space_group": "I4/mcm", "property": "effective masses", "method": {"name": "r²SCAN+rVV10 without spin–orbit coupling or phonons, as the bare bands' conductivity masses, averaged over each edge's carriers at 300 K", "program": "The DFT code and BoltzTraP2 26.3.1", "known_error": "In our tests against HSE06 with spin–orbit coupling, r²SCAN's mean masses were 8% off for the electrons of 12 semiconductors and 13% off for the holes of nine, which were mostly too light."}, "notes": ["A carrier's mass is the harmonic mean over directions.", "The distance to the next band is the least at one k-point, among the states within 0.1 eV of the edge.", "Coordinates of k are in the reciprocal axes of the conventional cell.", "The remaining notes are on the crystal's structure and ground state.", "The gap in r²SCAN+rVV10 is typically 20 to 30% too narrow, by our tests."], "values": {"electron_mass_mₑ": 2.2, "electron_masses_by_direction_mₑ": {"in the ab plane": 2.4, "along c": 2.0}, "electron_density_of_states_mass_mₑ": 2.3, "effective_density_of_conduction_states_at_300_K_per_cm3": 8.9e+19, "conduction_bottom_at": "zone-boundary point k = (0, 0, 1)", "distance_to_the_next_conduction_band_eV": 0.24, "hole_mass_mₑ": 0.74, "hole_masses_by_direction_mₑ": {"in the ab plane": 1.4, "along c": 0.39}, "hole_density_of_states_mass_mₑ": 0.88, "effective_density_of_valence_states_at_300_K_per_cm3": 2.1e+19, "valence_top_at": "zone-boundary point k = (0, 0, 1)", "distance_to_the_next_valence_band_eV": 0.13}, "structure": {"cell": {"a": 8.421, "c": 13.867}, "sites": [["Ba", "4a", 0, 0, 0.25], ["Ba", "8h", 0.1612, 0.6612, 0], ["Ti", "4b", 0, 0.5, 0.25], ["S", "4c", 0, 0, 0], ["S", "16l", 0.1492, 0.6492, 0.3479]], "relaxed_in": "r²SCAN+rVV10", "starting_structure": "a measured one from the Crystallography Open Database"}, "ground_state": {"method": "r²SCAN+rVV10", "program": "dft", "energy_above_hull_meV_per_atom": 0, "magnetic_order": "none"}, "run_times": {"this_property": ["r²SCAN+rVV10 single point with band energies, 6 runs (18 atoms, 3×3×3 k-mesh): from 6 s (bands at 18 k-points) to 70 s (bands at 320 k-points) on 16 vCPUs (AMD EPYC), summing to 3.8 min.", "BoltzTraP2, band interpolation and Boltzmann transport (18 atoms, 6 bands, 361 irreducible k-points): 8 s on 4 vCPUs (Intel Xeon).", "Together these used 61 vCPU-minutes."]}}